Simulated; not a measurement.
{"formula": "K2PbNi(NO2)6", "space_group": "Fm-3", "property": "dielectric response", "method": {"name": "r²SCAN+U (U = 2.4 eV on Ni) finite displacements for the vibrations and the Born charges, by forces and Berry phases, and HSE06 perturbation theory for the electronic permittivity, at 0 K, in its magnetic order", "program": "dft", "known_error": "In our tests of this method on magnetic insulators in which HSE06 gave a value, most of them with a U, the electronic permittivity was typically 5% from the measured one (12 crystals, whose mean errors reached 10%), and the static one typically 7% (15, many measured at room temperature, whose mean errors reached 21%)."}, "notes": ["Perturbation theory here doesn't take r²SCAN with spin, so the electronic permittivity is HSE06's, on the same structure.", "The indices and the reflectance, at normal incidence, hold well below the gap and above the vibrations, and the polarisability is by Clausius and Mossotti's relation.", "Tensors have x along a and y in the plane of a and b, and a Born tensor is that of the atom at its site's listed position, with a row for each direction of the field.", "The listed frequencies are harmonic, at Γ and transverse, with each degenerate set given once. Stability away from Γ wasn't calculated.", "The values leave out spin–orbit coupling.", "The remaining notes are on the crystal's structure and ground state.", "In our tests on oxides of divalent Mn or Ni, the gap in r²SCAN with a U was mostly too narrow, by up to 1.8 eV.", "r²SCAN+U can choose the wrong magnetic order, or give one to a crystal that really has none."], "caution": "The crystal's structure or ground state is in some doubt; see the notes after the results.", "values": {"static_permittivity": 8.44, "electronic_permittivity": 2.83, "ionic_permittivity": 5.62, "refractive_index": 1.68, "principal_refractive_indices": [1.682, 1.682, 1.682], "birefringence": 0.0, "reflectance_below_the_gap": 0.065, "electronic_polarisability_Å3_per_formula_unit": 26.6, "static_permittivity_tensor": [[8.44, 0, 0], [0, 8.44, 0], [0, 0, 8.44]], "electronic_permittivity_tensor": [[2.83, 0, 0], [0, 2.83, 0], [0, 0, 2.83]], "born_charges_e": [{"site": "K", "mean": 1.3}, {"site": "Pb", "mean": 3.15}, {"site": "Ni", "mean": 1.5}, {"site": "N", "mean": 0.95, "tensor": [[0.57, 0, 0], [0, -0.01, 0], [0, 0, 2.3]]}, {"site": "O", "mean": -1.08, "tensor": [[-0.28, 0, 0], [0, -1.6, 0.55], [0, -0.11, -1.35]]}], "infrared_active_frequencies_cm-1": [72, 101, 125, 164, 234, 290, 422, 839, 1341, 1371], "permittivity_that_each_adds": [2.05, 2.77, 0.0, 0.02, 0.38, 0.21, 0.0, 0.02, 0.15, 0.0], "other_optical_frequencies_cm-1": [71, 83, 86, 108, 159, 174, 221, 248, 282, 399, 840, 853, 1362, 1366, 1398], "highest_polar_longitudinal_frequency_cm-1": 1379}, "structure": {"cell": {"a": 10.564}, "sites": [["K", "8c", 0.25, 0.25, 0.25], ["Pb", "4a", 0, 0, 0], ["Ni", "4b", 0.5, 0.5, 0.5], ["N", "24e", 0.303, 0, 0], ["O", "48h", 0, 0.1009, 0.2422]], "relaxed_in": "r²SCAN+U (U = 2.4 eV on Ni)", "starting_structure": "a measured one from the Crystallography Open Database"}, "ground_state": {"method": "r²SCAN+U", "program": "dft", "energy_above_hull_meV_per_atom": 112, "magnetic_order": "ferromagnetic", "kind_of_order_is_decided_in_this_method": false}, "notes_on_the_results": {"notes": ["Of the 5.62 that the ions add to the mean permittivity, 2.77 comes from the vibration at 101 cm⁻¹ (kinetic energy 51% Pb, 26% O and 12% N) and 2.05 from that at 72 cm⁻¹ (83% K and 13% Pb). The polar vibrations' mean frequency, weighted by what each adds and taken over inverse squares, is 91 cm⁻¹.", "The lowest optical vibration's kinetic energy is 99% K, and the highest one's 55% N and 45% O.", "The structure's symmetry forbids piezoelectricity.", "For comparison, the crystal was relaxed again and calculated wholly in PBEsol, with a U of 6.2 eV on Ni. Its volume there is 0.6% larger. Its gap on the k-mesh is then 1.64 eV. That gives a mean electronic permittivity of 3.21 and a static one of 11.1, with the lowest vibration at 57 cm⁻¹. That relaxation, and any run in PBEsol with phonons or Berry phases, count in this record's times, but not in its values.", "The remaining notes are on the crystal's structure and ground state.", "The magnetic order is undecided, since the lowest states are too close to rank with confidence. The spins lie 7.5 Å or more apart and hardly couple, so they would be paramagnetic at all but the lowest temperatures.", "The gap depends on the order: in r²SCAN+U and on the same k-points, another state, with opposed spins and no net moment, has a gap that is 0.23 eV wider."]}, "run_times": {"this_property": ["r²SCAN+U finite-difference Γ-point phonons with their ground state (22 atoms, 4×4×4 k-mesh, spin-polarised): 4.5 min on 16 vCPUs (Intel Xeon).", "r²SCAN+U single point with Berry-phase polarisation, 5 runs (22 atoms, 4×4×4 k-mesh, spin-polarised): 21 to 50 s each on 4 vCPUs (Intel Xeon), summing to 3.7 min.", "r²SCAN+U single point with Berry-phase polarisation, 6 runs (22 atoms, 4×4×4 k-mesh, spin-polarised): 18 to 33 s each on 16 vCPUs (Intel Xeon), summing to 2.5 min.", "HSE06 single point (22 atoms, 16 k-points, spin-polarised): 19 s on 16 vCPUs (Intel Xeon).", "HSE06 DFPT permittivity and Born charges with their ground state (22 atoms, 16 k-points, further k-points of its own for the field's response, spin-polarised): 3.9 min on 32 vCPUs (Intel Xeon).", "PBEsol+U single point (22 atoms, 3×3×3 k-mesh, spin-polarised): 8 s on 4 vCPUs (AMD EPYC).", "PBEsol+U relaxation (22 atoms, 3×3×3 k-mesh, spin-polarised, 6 steps): 18 s on 4 vCPUs (AMD EPYC).", "PBEsol+U relaxation (22 atoms, 5×5×5 k-mesh, spin-polarised, 2 steps): 8 s on 16 vCPUs (AMD EPYC).", "PBEsol+U single point with band energies (22 atoms, 5×5×5 k-mesh, bands at 21 k-points, spin-polarised): 9 s on 16 vCPUs (AMD EPYC).", "PBEsol+U single point with band energies (22 atoms, 5×5×5 k-mesh, bands at 4 k-points, spin-polarised): 15 s on 4 vCPUs (AMD EPYC).", "PBEsol+U DFPT Γ-point phonons, permittivity and Born charges with their ground state (22 atoms, 4×4×4 k-mesh, further k-points of its own for the field's response, spin-polarised): 96 s on 16 vCPUs (Intel Xeon).", "Together these used 4.8 vCPU-hours."]}}